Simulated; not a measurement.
{"property": "core-level binding energies and their shifts (XPS)", "surface": "bare Pt(111)", "species": "B2H6 (diborane), after a reaction on the surface. It is split into B2H3 (bonded to the surface's Pt) and 3 × H (bonded to the surface's Pt). Within the adsorbate 4 B–H bonds opened.", "structure_from": "r²SCAN+rVV10 in our DFT code relaxed it, after a search with a learned potential. That search was for the whole adsorbate and met this product on the way, so other products may lie lower, and the barrier to it wasn't calculated. In that functional it lies at -3.20 eV from the clean slab and the free adsorbate.", "series": ["Core levels of the products of the adsorption of B2H6 on the close-packed faces of bare metals, changing the metal"], "slab": "The slab was cut from the bulk crystal, with 4 atomic layers. The lowest 2 are held at the bulk's places. Here its cell has 64 Pt, 2 B and 6 H in all, on 1.07 nm², which makes 0.94 of the added species per nm².", "definition": "A binding energy is the energy that takes one electron out of that atom's core shell, with the other electrons relaxed and the nuclei held, as in the main line of an X-ray photoelectron spectrum (XPS). It counts from the Fermi level. For a shift from a gas, the clean face's work function is added. A shift is this line less the other, so that a positive one is a higher binding energy. Its initial-state part is the change in the depth of the shell's Kohn–Sham level without a hole, and its final-state part is the rest, which is negative where the hole is better screened. Satellites, multiplets and vibrations are left out.", "method": "Plane-wave PAW DFT in VASP 6.6.1, in r²SCAN, RPBE and PBEsol, all on that one structure, with a cutoff of 450 eV, real-space projectors, Gaussian smearing of 0.15 eV, a Γ-centred 3×3 mesh, and the Coulomb kernel cut off across the vacuum. The PAW files are Pt, B and H. Each energy is the difference of two self-consistent total energies, with and without the hole (ΔSCF). The hole is spherical and has no spin, and the rest of the core is frozen. The runs have no spin. The electron goes to the Fermi level. Our own classical correction, for a charge and its mirror image with the calculated dipole, takes out the repulsion of the hole's periodic images. Charges are Bader's, from critic2, and count the hole's own. They're only a rough guide to a shift, since a hole makes its atom's basin swell, and the border between two atoms of one element moves easily. So a species' gain of Bader electrons overstates what the hole draws from the slab, most of all where its atom is bonded to the surface. A bond here is a distance within about 0.4 Å of the sum of two covalent radii.", "scale": "The calculation gives only differences, so each functional is made to match one measured line of each element, which no shift depends on: B 1s at 199.98 eV in BCl3 gas (as given by Beach, 1985); Pt 4f7/2 at 71.07 eV from the Fermi level in platinum (as given by NIST Technical Note 1289).", "known_errors": "Our lab check was on faces of metals, clean and with atoms or small molecules. r²SCAN missed 19 measured shifts of the substrate's own top atoms by 0.07 eV on average, or 20% of their mean size (RPBE by 0.06 eV and PBEsol by 0.06 eV), and by 0.1 at most, and had the right sign in 15 of the 15 of 0.2 eV or more. It missed 34 binding energies by 0.20 eV on average, or 0.05% (RPBE by 0.26 eV and PBEsol by 0.27 eV), and by 0.7 at most. In a change of those from one species or surface to another it missed by 0.29 eV, or 23% of the changes' mean size. That met our own marks. It had no case like this one, with such a species on this sort of substrate, so these values' errors may be larger. On the molecules by which we chose the PAW files, r²SCAN's shifts differed on average from those of all-electron PySCF, whose whole core relaxes, by 0.10 eV for B (3%; 5 molecules; 0.12 eV in the final-state part alone) and 0.03 eV for Pt (2%; 3 molecules; 0.05 eV in the final-state part alone). In tests on Al, Cu or Ru, a line moved by 0.02 eV on average and 0.07 at most with the holes twice as far apart, at the same coverage (6 holes, in PBEsol); by 0.01 eV on average and 0.02 at most with a finer k-mesh (6 holes, in PBEsol); by 0.04 eV on average and 0.14 at most with a cutoff of 600 eV and exact projectors (6 holes, in r²SCAN). At the top of a tall species the holes' distance moved one by 0.11 eV. No thicker slab of a metal was tested. No shift of a surface species from a free molecule was checked against measurements, and such a one also has the error of the face's vacuum level. The lines are for this coverage, and include the field of the species in the other cells. In three PBEsol tests outside metals, a quarter of the coverage moved a line by 0.14 to 0.37 eV, or 14 to 27% of the species' change to the vacuum level. A line also depends on its structure: bonds 0.02 Å shorter moved one molecule's Hf 4f by 0.22 eV.", "substrate": {"about": "Its own lines are of a hole in a supercell of 64 atoms of the bulk crystal, at the slab's calculated lattice. The scales' crystals have lattices of their own, so even a pure metal's line can differ a little from the one that sets its scale.", "binding_energy_eV": {"Pt 4f7/2": {"r²SCAN": 71.06, "RPBE": 71.06, "PBEsol": 71.06}}, "clean_face's_work_function_eV": {"r²SCAN": 5.79, "RPBE": 5.53, "PBEsol": 5.84}, "work_function_with_the_species_in_r²SCAN_eV": 5.42}, "lines": [{"line": "B 1s", "atom": "B1", "which_is": "B in B2H3, bonded to 2 H and B, and to 2 Pt of the surface", "atoms_like_it_with_itself": 2, "bond_lengths_ang": {"H": [1.2, 1.33], "B": [1.85], "surface Pt": [2.09, 2.13]}, "height_over_the_clean_face's_outermost_heavy_atom_ang": 1.7, "binding_energy_eV": {"r²SCAN": 188.79, "RPBE": 189.17, "PBEsol": 189.07}, "shifts": [{"from": "free B2H6's B bonded to 4 H and B", "eV": {"r²SCAN": -2.22, "RPBE": -2.4, "PBEsol": -2.1}, "initial-state_part_in_r²SCAN_eV": 1.7, "final-state_part_in_r²SCAN_eV": -3.92}], "in_r²SCAN": {"bader_charge_without_and_with_the_hole_e": [1.32, -0.27], "species'_gain_of_bader_electrons_with_the_hole": 1.43, "correction_for_the_hole's_images_already_included_eV": 0.0}}, {"line": "Pt 4f7/2", "atom": "Pt2", "which_is": "surface Pt bonded to H and 9 Pt, and to 2 B of the species", "atoms_like_it_with_itself": 1, "bond_lengths_ang": {"H": [1.91], "Pt": "2.77 to 2.91", "species B": [2.13, 2.13]}, "height_over_the_clean_face's_outermost_heavy_atom_ang": 0.2, "binding_energy_eV": {"r²SCAN": 72.1, "RPBE": 72.0, "PBEsol": 71.94}, "shifts": [{"from": "the substrate's own line", "eV": {"r²SCAN": 1.04, "RPBE": 0.94, "PBEsol": 0.88}, "initial-state_part_in_r²SCAN_eV": 0.53, "final-state_part_in_r²SCAN_eV": 0.51}], "in_r²SCAN": {"bader_charge_without_and_with_the_hole_e": [-0.24, -0.15], "correction_for_the_hole's_images_already_included_eV": 0.0}}, {"line": "Pt 4f7/2", "atom": "Pt3", "which_is": "surface Pt bonded to H and 9 Pt", "atoms_like_it_with_itself": 6, "bond_lengths_ang": {"H": [1.83], "Pt": "2.71 to 2.85"}, "height_over_the_clean_face's_outermost_heavy_atom_ang": 0.0, "binding_energy_eV": {"r²SCAN": 70.92, "RPBE": 70.89, "PBEsol": 70.88}, "shifts": [{"from": "the substrate's own line", "eV": {"r²SCAN": -0.14, "RPBE": -0.17, "PBEsol": -0.19}, "initial-state_part_in_r²SCAN_eV": -0.35, "final-state_part_in_r²SCAN_eV": 0.21}], "in_r²SCAN": {"bader_charge_without_and_with_the_hole_e": [-0.04, 0.03], "correction_for_the_hole's_images_already_included_eV": 0.0}}, {"line": "Pt 4f7/2", "atom": "Pt4", "which_is": "surface Pt bonded to H and 9 Pt, and to B of the species", "atoms_like_it_with_itself": 2, "bond_lengths_ang": {"H": [1.86], "Pt": "2.77 to 2.88", "species B": [2.09]}, "height_over_the_clean_face's_outermost_heavy_atom_ang": 0.1, "binding_energy_eV": {"r²SCAN": 71.59, "RPBE": 71.52, "PBEsol": 71.47}, "shifts": [{"from": "the substrate's own line", "eV": {"r²SCAN": 0.52, "RPBE": 0.45, "PBEsol": 0.41}, "initial-state_part_in_r²SCAN_eV": 0.03, "final-state_part_in_r²SCAN_eV": 0.49}], "in_r²SCAN": {"bader_charge_without_and_with_the_hole_e": [-0.2, -0.11], "correction_for_the_hole's_images_already_included_eV": 0.0}}], "agreement_of_the_functionals": {"shifts_whose_sign_they_agree_on": 4, "shifts_whose_sign_they_disagree_on": 0, "their_mean_span": "0.16 eV, or 16% of the shifts' mean size"}, "clean_face's_top_atoms'_binding_energies_in_r²SCAN_eV": ["Pt bonded to 9 Pt, 0.0 Å deep: 70.72", "Pt bonded to 12 Pt, 2.3 Å deep: 71.01"], "structure": {"about": "In Å, with z along the outward normal. The atoms with lines are numbered, and the rest of the species and the slab's nearest atoms follow.", "cell_ang": [[11.102, 0.0, 0.0], [-5.551, 9.615, 0.0], [0.0, 0.0, 20.0]], "atoms": ["B1 0.00 0.00 0.00", "Pt2 -0.93 1.13 -1.55", "Pt3 -5.05 -6.03 -1.70", "Pt4 -2.31 -1.26 -1.60", "B -1.85 0.00 0.00", "H -2.65 0.38 0.80", "H -0.93 -0.51 0.80", "H 0.80 0.38 0.80", "H -6.48 -6.73 -0.79", "H -3.76 -2.09 -0.79", "Pt 0.46 -1.26 -1.60", "Pt -3.69 -3.69 -1.70", "Pt -2.30 -6.06 -1.74", "Pt -6.48 -3.66 -1.76", "Pt -3.71 -5.27 -4.02", "Pt -3.63 -8.43 -1.75", "Pt -0.93 -3.70 -1.76", "Pt -5.11 -7.70 -3.98", "Pt -6.48 -5.29 -4.02", "Pt -5.13 -1.24 -1.70", "Pt -2.35 3.58 -1.70", "Pt -0.93 -0.48 -3.97", "Pt -3.77 1.18 -1.75", "Pt -2.31 -2.86 -4.00", "Pt -3.69 -0.48 -4.00", "Pt -2.29 1.92 -3.98", "H 1.91 -2.09 -0.79"]}, "run_times": ["the ground state of a slab in VASP, in PBEsol and then RPBE and then r²SCAN (72 atoms): 2,263 s on 16 vCPUs (AMD EPYC).", "a core hole of a slab in VASP, in PBEsol and then RPBE and then r²SCAN, 4 runs (72 atoms): 1,509 to 2,227 s each on 16 vCPUs (AMD EPYC, Intel Xeon)."]}